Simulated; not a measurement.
{"formula": "In3AlSb4", "space_group": "P-43m", "property": "point defect", "of": {"defect": "Al on In's site"}, "method": {"name": "HSE06 supercell at one k-point, with the atoms held where r²SCAN+rVV10 left them after a search in PBEsol, and corrected for its size", "program": "VASP 6.6.1, with our DFT code for the band gap and the permittivities, and pydefect 0.10.1 for the correction", "known_error": "This sort of defect wasn't checked systematically, but donors' levels deeper than 0.1 eV were 0.3 eV from measured ones on average, and anion vacancies' 0.5 eV."}, "notes": ["Charges from +2 to −2 were calculated, in a supercell of 48 atoms whose images lie 11.1 Å apart. There, at one mean-value k-point, away from Γ, VASP relaxed 13 defect structures with PBEsol, and then, with r²SCAN+rVV10, the best at each charge that the defect held. A relaxation stops, often at its first step in the second functional, once it is predicted to gain under 4 meV more in the first or 8 meV in the second, and that gain is counted. One that runs out of steps may have up to 50 meV left. The size correction (after Kumagai and Oba) uses a static permittivity of 15.2.", "An electron that might trap itself beside it wasn't sought. Only the nearest neighbours are listed, so longer bonds may be left out.", "The remaining notes are on the crystal's structure and ground state.", "Without spin–orbit coupling, a narrow gap in r²SCAN+rVV10 of a compound of Sb, Te, Hg or Tl can be too wide as well as too narrow.", "With spin–orbit coupling a gap in r²SCAN+rVV10 is usually too narrow, so it needn't be nearer the real one than the gap without."], "values": {"host_band_gap_eV": 0.84, "stable_charges": [0], "transition_levels": []}, "structure": {"cell": {"a": 6.427}, "sites": [["In", "3c", 0, 0.5, 0.5], ["Al", "1a", 0, 0, 0], ["Sb", "4e", 0.2415, 0.2415, 0.2415]], "relaxed_in": "r²SCAN+rVV10", "starting_structure": "an ordered model of a disordered alloy, made by putting other elements into a structure from the Materials Project or the Crystallography Open Database and relaxing it with the learned potential PET-OMat"}, "ground_state": {"method": "r²SCAN+rVV10", "program": "our DFT code", "energy_above_hull_meV_per_atom": 6, "magnetic_order": "none"}, "notes_on_the_results": {"notes": ["VASP then ran HSE06 on one of the defect's structures and on the perfect cell, with the atoms held. Those are the states that were stable in r²SCAN or might become so, and the hybrid hasn't tested any other charge. The valence-band top is the perfect cell's highest level, moved by r²SCAN's step from its k-point to the true top, and the gap of 0.8 eV is HSE06's by our DFT code. These values leave out spin–orbit coupling, which narrows the ground state's gap by 0.21 eV.", "The defect is neutral at every Fermi level, with no level found in the gap. No positive state was found to be stable in the gap. No negative state was found to be stable in the gap.", "Counting from the valence-band top, the study from r²SCAN+rVV10's energies, in the same gap, has no level in the gap.", "At a charge of 0, it has 4 Sb at 2.69 Å, where In had 4 Sb at 2.82 Å.", "The remaining notes are on the crystal's structure and ground state.", "Another structure of this formula, one built by analogy with a form of In₃GaSb₄, in space group I-42m, lies 5 meV per atom below the crystal."]}, "run_times": {"this_property": ["Our DFT code, r²SCAN single point, 2 runs (8 atoms): 11 s (32 k-points) and 18 s (128 k-points) on 4 vCPUs (Intel Xeon).", "Our DFT code, r²SCAN single point with band energies, 3 runs (8 atoms, 5×5×5 k-mesh): from 14 s (bands at 4 k-points) to 20 s (bands at 36 k-points) on 4 vCPUs (Intel Xeon), summing to 49 s.", "Our DFT code, HSE06 single point with band energies (8 atoms, 54 k-points, bands at 2 k-points): 29 s on 16 vCPUs (AMD EPYC).", "Our DFT code, r²SCAN DFPT Γ-point phonons, permittivity and Born charges with their ground state (8 atoms, 128 k-points, 128-point k-mesh for the density and further k-points of its own for the field's response): 39 s on 16 vCPUs (AMD EPYC).", "pydefect, finite-size charge corrections, 13 runs: 2 to 3 s each on 4 vCPUs (Intel Xeon), summing to 27 s.", "Its runs, timed or not, include those on the perfect crystal, and the semilocal search for the defect's structures."]}}